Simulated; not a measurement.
{"material": "amorphous Cu₆₈N₃₂", "nominal_atomic_percent": {"Cu": 68.0, "N": 32.0}, "how_its_cells_were_made": "The learned potential PET-MAD-S 1.6 cooled 6 melts of about 100 atoms (starting temperature 1800 to 2300 K) at 40 to 50 K/ps, with its pressure corrected to DFT's, to 45% of their starting temperature, and then to 300 K in a few ps. VASP, in r²SCAN at one k-point, without spin, then relaxed each glass's atoms and volume at 0 K. Springs keep nitrogen atoms from pairing while a cell is hot, so a real melt might lose that nitrogen as gas. So fast a quench leaves more disorder than a real glass has, and the composition may really crystallise or unmix.", "cell": "Number 3 of 6. One cell's values scatter about the glass's.", "atoms_in_the_cell": {"Cu": 68, "N": 32}, "structure": {"method": "A learned potential's quench, relaxed in r²SCAN by VASP.", "cubic_cell_side_angstrom": 11.041, "positions_angstrom": {"Cu": [[10.35, 6.57, 5.27], [0.87, 7.29, 0.17], [10.2, 4.87, 2.4], [9.94, 2.66, 8.2], [3.06, 5.22, 7.46], [2.86, 3.34, 4.78], [3.38, 2.43, 8.3], [7.12, 6.05, 6.09], [10.5, 9.86, 3.77], [5.37, 1.11, 8.56], [10.07, 4.15, 10.27], [10.66, 11.01, 7.93], [1.3, 1.28, 4.54], [7.42, 1.37, 4.55], [1.5, 0.94, 9.64], [3.02, 4.45, 10.08], [7.18, 0.83, 2.14], [7.74, 7.98, 7.67], [8.16, 3.34, 1.44], [7.24, 9.78, 3.76], [1.17, 6.82, 2.6], [7.71, 4.61, 9.41], [1.04, 10.07, 6.11], [2.88, 5.25, 1.32], [4.12, 10.14, 10.9], [8.68, 8.17, 4.82], [1.38, 1.66, 6.94], [4.76, 6.81, 3.34], [0.7, 4.06, 7.09], [0.93, 5.49, 9.38], [10.04, 8.48, 7.18], [2.63, 6.3, 4.43], [2.36, 9.31, 8.62], [0.96, 3.08, 0.87], [2.37, 10.45, 3.15], [9.51, 5.74, 7.54], [5.5, 8.97, 8.1], [7.6, 5.71, 0.73], [9.39, 8.55, 1.62], [3.32, 7.59, 10.22], [5.8, 8.19, 5.36], [0.63, 4.54, 4.48], [5.58, 10.81, 5.43], [5.59, 4.79, 4.55], [9.98, 1.66, 0.78], [4.83, 10.84, 2.65], [10.92, 8.92, 9.51], [7.34, 6.84, 2.98], [3.21, 8.41, 1.85], [3.5, 7.97, 6.26], [6.38, 2.25, 11.03], [6.45, 10.47, 10.05], [3.6, 10.7, 7.11], [5.66, 4.62, 7.5], [7.49, 8.13, 10.73], [1.24, 7.63, 7.02], [10.95, 10.41, 0.48], [2.18, 0.38, 0.94], [8.47, 1.24, 9.93], [8.02, 3.66, 6.58], [10.38, 2.55, 5.44], [5.4, 4.13, 9.92], [7.53, 1.26, 7.18], [8.4, 10.21, 8.53], [5.15, 2.46, 5.44], [3.8, 3.23, 2.35], [3.89, 2.04, 10.99], [8.09, 3.8, 3.98]], "N": [[8.26, 4.96, 2.54], [8.09, 1.53, 0.72], [4.13, 4.13, 8.51], [6.24, 0.29, 3.67], [0.65, 1.1, 0.25], [7.85, 7.46, 1.31], [3.45, 10.25, 1.63], [10.95, 6.01, 3.64], [0.6, 9.3, 7.81], [10.2, 3.63, 1.0], [8.9, 7.18, 6.4], [1.16, 3.0, 5.48], [8.89, 9.17, 3.3], [2.41, 6.43, 6.26], [1.04, 10.52, 4.34], [9.1, 0.96, 8.19], [7.1, 8.92, 9.14], [6.91, 4.13, 11.02], [4.04, 9.05, 9.38], [10.61, 8.59, 0.26], [2.52, 0.79, 8.11], [6.25, 6.58, 4.48], [5.72, 1.33, 6.75], [7.51, 5.06, 7.65], [2.82, 3.39, 0.77], [3.07, 6.69, 2.55], [5.23, 0.81, 10.43], [8.58, 2.52, 5.28], [4.51, 3.4, 4.01], [10.57, 4.52, 8.51], [2.23, 6.15, 10.64], [4.74, 9.37, 6.4]]}}, "density": {"method": "The volume that VASP's r²SCAN gave after the learned potential's quench.", "known_error": "Against 31 measured amorphous metals it was 3% high on average, and its root-mean-square error in a change was 9%.", "g_per_cm3": 5.88}, "resistivity": {"method": "Calculated by the Kubo–Greenwood formula, in r²SCAN without spin, by our plane-wave PAW DFT code, at 500 eV on a shifted 3×3×3 mesh. The formula's delta function is broadened to a half-width of 0.1 eV at 1/e of its height. The conductivity is averaged over the axes. The structure is VASP's relaxed one, with no thermal motion, so the temperature enters only by the Fermi function. Spin–orbit coupling, localisation beyond the cell, and a real sample's impurities, voids and surfaces are left out.", "known_error": "It narrowly missed our bar on 93 measured amorphous metals with under 40% of Mn, Fe and Co. It was about 10% low on average, and the root-mean-square error of the logarithm was 26% (32% among films), against 53% for one constant. By a split made afterwards, the 71 that are based on transition metals give 21% against 28%, with 83% of clearly different pairs in the right order, where our bar is 85%. All ten that measure over 300 µΩ cm came out at 0.4 to 0.7 of that. Only one of the 93 held nitrogen, and none was a boride or phosphide of an early transition metal.", "at_300_k_microohm_cm": 406.0, "at_other_broadenings_microohm_cm": {"0.05 eV": 470.0, "0.2 eV": 403.0, "0.4 eV": 396.0}, "notes_on_the_results": {"cautions": ["The ten checked alloys that were calculated at over 200 µΩ cm came out at 0.5 to 1.4 of their measured values, and mostly too low."]}}, "density_of_states": {"method": "Our sums over the same levels, in r²SCAN without spin, by our plane-wave PAW DFT code, each broadened by exp(−x²/s²) with s = 0.15 eV, and counting both spins.", "known_error": "It wasn't checked against measurements. A measured Sommerfeld coefficient is larger than the bare one, by the electrons' coupling to vibrations and spins.", "at_the_fermi_level_per_ev_and_atom": 0.45}, "run_times": ["r²SCAN ground state and Kubo–Greenwood sums in our DFT code (100 atoms): 189 s on 16 vCPUs (AMD EPYC)."]}